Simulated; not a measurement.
{"property": "core-level binding energies and their shifts (XPS)", "surface": "α-cristobalite SiO₂(101) with 4.9 single silanols per nm²", "species": "What this step leaves on the surface.", "step": "Co-reactant's ligand exchange, on α-cristobalite SiO₂(101) with 4.9 single silanols per nm²: first Hf(NEtMe)₄ binds at O–H and loses NEtMe as HNEtMe; and in this step Me₂NNH₂ replaces the grafted group's NEtMe with NHNMe₂, releasing HNEtMe", "equation": "O–Hf(NEtMe)₃* + Me₂NNH₂ → O–Hf(NEtMe)₂(NHNMe₂)* + HNEtMe", "notation": "A star marks what is bound to the surface. The atoms before a grafted atom count the surface's hydrogens that its ligands have taken, and it may be bonded to more. NEtMe is ethylmethylamido.", "molecules": ["Hf(NEtMe)₄, tetrakis(ethylmethylamido)hafnium (TEMAH)", "Me₂NNH₂, 1,1-dimethylhydrazine", "HNEtMe, ethylmethylamine"], "structure_from": "r²SCAN+rVV10 in our DFT code relaxed it, after a search with a learned potential. Nothing here shows that the step occurs, and the product may have lower forms.", "series": ["Core levels after a step on α-cristobalite SiO₂(101) with 4.9 single silanols per nm²: first HfL₄ binds at O–H and loses L as HL; and in this step Me₂NNH₂ replaces the grafted group's L with NHNMe₂, releasing HL, changing the ligand L", "Core levels after a step on α-cristobalite SiO₂(101) with 4.9 single silanols per nm²: first Hf(NEtMe)₄ binds at O–H and loses NEtMe as HNEtMe; and in this step HY replaces the grafted group's NEtMe with Y, releasing HNEtMe, changing the molecule HY"], "slab": "The slab was cut from the bulk crystal, with two sheets of tetrahedra. Its lowest layers are held at the bulk's places, and their cut bonds are capped with H. Its top was annealed with the learned potential PET-MAD-S 1.6, and r²SCAN+rVV10 then chose among several forms. Here its cell has 64 O, 32 Si, 38 H, Hf, 8 C and 4 N in all, on 1.63 nm², which makes 0.61 of the added species per nm².", "definition": "A binding energy is the energy that takes one electron out of that atom's core shell, with the other electrons relaxed and the nuclei held, as in the main line of an X-ray photoelectron spectrum (XPS). It counts from the clean face's vacuum level, with the substrate's own lines held where they are on the clean face, as spectra are aligned in practice. A measured spectrum counts from the sample's Fermi level, and so lies several eV lower, so it's the distances between the lines here, the substrate's included, that compare with one. A shift is this line less the other, so that a positive one is a higher binding energy. Its initial-state part is the change in the depth of the shell's Kohn–Sham level without a hole, and its final-state part is the rest, which is negative where the hole is better screened. Satellites, multiplets and vibrations are left out.", "method": "Plane-wave PAW DFT in VASP 6.6.1, in r²SCAN, HSE06 and PBEsol, all on that one structure, with a cutoff of 450 eV, real-space projectors, Gaussian smearing of 0.05 eV, the Γ point, and the Coulomb kernel cut off across the vacuum. The PAW files are O, Si_GW, H, Hf_sv_GW, C and N_GW. Each energy is the difference of two self-consistent total energies, with and without the hole (ΔSCF). The hole is spherical and has no spin, and the rest of the core is frozen. The runs have no spin. The electron leaves the slab. Our own classical correction turns the thin slab, with a hole in every cell, into a thick solid with one hole. It treats the hole as a charge in a layered dielectric (after Komsa and Pasquarello, Phys. Rev. Lett. 110, 095505, 2013), whose permittivity is the slab's own answer to a field in r²SCAN. With a hole the bands' fillings are held, with few or no empty bands, so VASP's warnings of too few bands and of their order are expected. The energy is minimised until a step gains under 3 meV, or for at most 16 steps (twice, if those still gain over 30), in PBEsol from the ground state's orbitals, and then in each other functional from the last one's. That aims at the state which grows out of the ground state, though where the hole pulls an empty level down, electrons can drift into it. Charges are Bader's, from critic2, and count the hole's own. They're only a rough guide to a shift, since a hole makes its atom's basin swell, and the border between two atoms of one element moves easily. So a species' gain of Bader electrons overstates what the hole draws from the slab, most of all where its atom is bonded to the surface. A bond here is a distance within about 0.4 Å of the sum of two covalent radii.", "scale": "The calculation gives only differences, so each functional is made to match one measured line of each element, which no shift depends on: Hf 4f7/2 at 14.2 eV from the Fermi level in hafnium (as given by the X-Ray Data Booklet), with HSE06 made to match r²SCAN on HfCl4 gas instead; N 1s at 405.52 eV in NH3 gas (as given by Jana and Herbert, 2023); C 1s at 290.84 eV in CH4 gas (as given by Wang and Chong, 2025); O 1s at 539.9 eV in H2O gas (as given by Ozaki et al., 2016); Si 2p3/2 at 107.1 eV in SiH4 gas (our estimate from the 107.3 eV that Ozaki et al., 2016 give for Si 2p, which we take for the doublet's centre). ", "known_errors": "Our lab check was on OH, water and small molecules on oxides, half of them on TiO₂. r²SCAN missed 14 measured shifts between two lines of one element in one sample by 0.30 eV on average, or 11% of their mean size (HSE06 by 0.31 eV and PBEsol by 0.29 eV), and by 1.1 at most, and had the right sign in 14 of the 14 of 0.2 eV or more. It missed 4 distances between lines of unlike elements by 0.34 eV on average, or 0.16% (HSE06 by 0.26 eV and PBEsol by 0.53 eV), and by 0.5 at most. That met our own marks. It had no case like this one, with such a species on this sort of substrate, so these values' errors may be larger. A transition metal's own line in a compound is less sure: r²SCAN missed 6 measured shifts of Ti, Cr, Fe and Co between gases by 0.45 eV on average, or 18% (HSE06 by 0.30 eV). The scale of Hf is set in a metallic crystal, and carries over to other materials less well. On such scales r²SCAN's binding energies of gases were off from measurements by -0.1 to +0.1 eV for Sn, -1.2 to -0.3 eV for Ti, -1.1 to -0.3 eV for Cr, +0.3 to +0.4 eV for Fe and +0.2 to +0.9 eV for Co (at most 0.3%), and no other element was tested. A distance between such a line and another element's has that error too, and shifts between like compounds should be surer. On the molecules by which we chose the PAW files, r²SCAN's shifts differed on average from those of all-electron PySCF, whose whole core relaxes, by 0.04 eV for Hf (2%; 3 molecules; 0.25 eV in the final-state part alone), 0.04 eV for N (1%; 8 molecules; 0.02 eV in the final-state part alone), 0.05 eV for C (1%; 10 molecules; 0.03 eV in the final-state part alone), 0.03 eV for O (2%; 8 molecules; 0.05 eV in the final-state part alone) and 0.18 eV for Si (7%; 6 molecules; 0.11 eV in the final-state part alone). In tests on a few insulators and semiconductors, a line moved by 0.03 eV on average and 0.16 at most with the holes twice as far apart, at the same coverage (21 holes, in PBEsol); by 0.03 eV on average and 0.10 at most with a thicker slab (9 holes, in PBEsol); by 0.01 eV on average and 0.08 at most with a finer k-mesh (15 holes, in PBEsol); by 0.03 eV on average and 0.13 at most with a cutoff of 600 eV and exact projectors (9 holes, in r²SCAN). Between our thin slabs of one compound, the distance of the substrate's own lines from each other varies by up to about 0.4 eV (0.7 in SrTiO₃). No shift of a surface species from a free molecule was checked against measurements, and such a one also has the error of the face's vacuum level. The lines are for this coverage, and include the field of the species in the other cells. In three PBEsol tests outside metals, a quarter of the coverage moved a line by 0.14 to 0.37 eV, or 14 to 27% of the species' change to the vacuum level. A line also depends on its structure: bonds 0.02 Å shorter moved one molecule's Hf 4f by 0.22 eV.", "substrate": {"about": "Its own lines are of a hole on one atom near the clean slab's middle, which is only 4 Å under its outermost atoms, moved by their initial-state shifts to the mean of that element's atoms there.", "binding_energy_eV": {"Si 2p3/2": {"r²SCAN": 108.64, "HSE06": 108.69, "PBEsol": 108.4}, "O 1s": {"r²SCAN": 537.97, "HSE06": 537.95, "PBEsol": 537.94}}, "electronic_permittivity_in_the_slab's_middle_in_r²SCAN": 2.2, "change_of_the_vacuum_level_from_the_clean_face's_in_r²SCAN_eV": -0.54}, "lines": [{"line": "Hf 4f7/2", "atom": "Hf1", "which_is": "Hf in C8H23HfN4, bonded to 4 N, and to 2 O of the surface", "atoms_like_it_with_itself": 1, "bond_lengths_ang": {"N": [2.03, 2.06, 2.14, 2.35], "surface O": [1.99, 2.51]}, "height_over_the_clean_face's_outermost_heavy_atom_ang": 1.4, "binding_energy_eV": {"r²SCAN": 20.79, "HSE06": 20.79, "PBEsol": 20.46}, "shifts": [{"from": "free Hf(NEtMe)4's Hf bonded to 4 N", "eV": {"r²SCAN": 0.65, "HSE06": 0.67, "PBEsol": 0.6}, "initial-state_part_in_r²SCAN_eV": 1.07, "final-state_part_in_r²SCAN_eV": -0.42}], "in_r²SCAN": {"bader_charge_without_and_with_the_hole_e": [2.45, 2.48], "species'_gain_of_bader_electrons_with_the_hole": 0.21, "correction_for_the_hole's_images_already_included_eV": 2.24}}, {"line": "N 1s", "atom": "N2", "which_is": "N in C8H23HfN4, bonded to H, N and Hf", "atoms_like_it_with_itself": 1, "bond_lengths_ang": {"H": [1.02], "N": [1.46], "Hf": [2.14]}, "hydrogen_bonds": ["accepted from O, 1.62 Å from the H"], "height_over_the_clean_face's_outermost_heavy_atom_ang": 1.1, "binding_energy_eV": {"r²SCAN": 403.67, "HSE06": 403.75, "PBEsol": 403.77}, "shifts": [{"from": "free Me2NNH2's N bonded to 2 H and N", "eV": {"r²SCAN": -1.84, "HSE06": -1.82, "PBEsol": -1.78}, "initial-state_part_in_r²SCAN_eV": 0.04, "final-state_part_in_r²SCAN_eV": -1.88}], "in_r²SCAN": {"bader_charge_without_and_with_the_hole_e": [-0.94, -0.94], "species'_gain_of_bader_electrons_with_the_hole": 0.14, "correction_for_the_hole's_images_already_included_eV": 2.22}}, {"line": "C 1s", "atom": "C3", "which_is": "C in C8H23HfN4, bonded to 2 H, N and C", "atoms_like_it_with_itself": 2, "bond_lengths_ang": {"H": [1.09, 1.1], "N": [1.46], "C": [1.53]}, "height_over_the_clean_face's_outermost_heavy_atom_ang": 2.0, "binding_energy_eV": {"r²SCAN": 290.51, "HSE06": 290.55, "PBEsol": 290.51}, "shifts": [{"from": "free Hf(NEtMe)4's C bonded to 2 H, N and C", "eV": {"r²SCAN": -0.31, "HSE06": -0.31, "PBEsol": -0.33}, "initial-state_part_in_r²SCAN_eV": 0.31, "final-state_part_in_r²SCAN_eV": -0.62}], "in_r²SCAN": {"bader_charge_without_and_with_the_hole_e": [0.39, -0.74], "species'_gain_of_bader_electrons_with_the_hole": 0.07, "correction_for_the_hole's_images_already_included_eV": 2.26}}, {"line": "N 1s", "atom": "N4", "which_is": "N in C8H23HfN4, bonded to 2 C and Hf", "atoms_like_it_with_itself": 2, "bond_lengths_ang": {"C": [1.45, 1.46], "Hf": [2.03]}, "height_over_the_clean_face's_outermost_heavy_atom_ang": 2.6, "binding_energy_eV": {"r²SCAN": 402.61, "HSE06": 402.66, "PBEsol": 402.79}, "shifts": [{"from": "free Hf(NEtMe)4's N bonded to 2 C and Hf", "eV": {"r²SCAN": -0.14, "HSE06": -0.15, "PBEsol": -0.14}, "initial-state_part_in_r²SCAN_eV": 0.35, "final-state_part_in_r²SCAN_eV": -0.49}], "in_r²SCAN": {"bader_charge_without_and_with_the_hole_e": [-1.29, -1.2], "species'_gain_of_bader_electrons_with_the_hole": 0.11, "range_of_the_like_atoms'_initial-state_shifts_from_this_one_eV": [0.0, 0.06], "correction_for_the_hole's_images_already_included_eV": 2.29}}, {"line": "N 1s", "atom": "N5", "which_is": "N in C8H23HfN4, bonded to N, 2 C and Hf", "atoms_like_it_with_itself": 1, "bond_lengths_ang": {"N": [1.46], "C": [1.46, 1.47], "Hf": [2.35]}, "height_over_the_clean_face's_outermost_heavy_atom_ang": 2.4, "binding_energy_eV": {"r²SCAN": 405.81, "HSE06": 405.89, "PBEsol": 405.94}, "shifts": [{"from": "free Me2NNH2's N bonded to N and 2 C", "eV": {"r²SCAN": 0.25, "HSE06": 0.26, "PBEsol": 0.22}, "initial-state_part_in_r²SCAN_eV": 1.6, "final-state_part_in_r²SCAN_eV": -1.35}], "in_r²SCAN": {"bader_charge_without_and_with_the_hole_e": [-0.86, -0.91], "species'_gain_of_bader_electrons_with_the_hole": 0.12, "correction_for_the_hole's_images_already_included_eV": 2.27}}, {"line": "C 1s", "atom": "C6", "which_is": "C in C8H23HfN4, bonded to 3 H and N", "atoms_like_it_with_itself": 2, "bond_lengths_ang": {"H": [1.09, 1.1, 1.1], "N": [1.45]}, "height_over_the_clean_face's_outermost_heavy_atom_ang": 3.9, "binding_energy_eV": {"r²SCAN": 290.65, "HSE06": 290.66, "PBEsol": 290.61}, "shifts": [{"from": "free Hf(NEtMe)4's C bonded to 3 H and N (the mean of 4 such atoms, at 290.79 eV in r²SCAN, which lie from 290.73 to 290.92)", "eV": {"r²SCAN": -0.14, "HSE06": -0.15, "PBEsol": -0.15}, "initial-state_part_in_r²SCAN_eV": 0.28, "final-state_part_in_r²SCAN_eV": -0.42}], "in_r²SCAN": {"bader_charge_without_and_with_the_hole_e": [0.46, -0.74], "species'_gain_of_bader_electrons_with_the_hole": 0.09, "range_of_the_like_atoms'_initial-state_shifts_from_this_one_eV": [0.0, 0.11], "correction_for_the_hole's_images_already_included_eV": 2.37}}, {"line": "C 1s", "atom": "C7", "which_is": "C in C8H23HfN4, bonded to 3 H and N", "atoms_like_it_with_itself": 2, "bond_lengths_ang": {"H": [1.09, 1.09, 1.1], "N": [1.47]}, "height_over_the_clean_face's_outermost_heavy_atom_ang": 3.5, "binding_energy_eV": {"r²SCAN": 291.21, "HSE06": 291.24, "PBEsol": 291.17}, "shifts": [{"from": "free Me2NNH2's C bonded to 3 H and N (the mean of 2 such atoms, at 291.36 eV in r²SCAN, which lie from 291.26 to 291.46)", "eV": {"r²SCAN": -0.15, "HSE06": -0.14, "PBEsol": -0.2}, "initial-state_part_in_r²SCAN_eV": 0.77, "final-state_part_in_r²SCAN_eV": -0.92}], "in_r²SCAN": {"bader_charge_without_and_with_the_hole_e": [0.31, -0.8], "species'_gain_of_bader_electrons_with_the_hole": 0.09, "range_of_the_like_atoms'_initial-state_shifts_from_this_one_eV": [0.0, 0.27], "correction_for_the_hole's_images_already_included_eV": 2.35}}, {"line": "C 1s", "atom": "C8", "which_is": "C in C8H23HfN4, bonded to 3 H and C", "atoms_like_it_with_itself": 2, "bond_lengths_ang": {"H": [1.09, 1.09, 1.09], "C": [1.53]}, "height_over_the_clean_face's_outermost_heavy_atom_ang": 1.7, "binding_energy_eV": {"r²SCAN": 289.67, "HSE06": 289.68, "PBEsol": 289.66}, "shifts": [{"from": "free Hf(NEtMe)4's C bonded to 3 H and C", "eV": {"r²SCAN": -0.44, "HSE06": -0.44, "PBEsol": -0.44}, "initial-state_part_in_r²SCAN_eV": 0.2, "final-state_part_in_r²SCAN_eV": -0.64}], "in_r²SCAN": {"bader_charge_without_and_with_the_hole_e": [0.04, -1.08], "species'_gain_of_bader_electrons_with_the_hole": 0.05, "range_of_the_like_atoms'_initial-state_shifts_from_this_one_eV": [0.0, 0.12], "correction_for_the_hole's_images_already_included_eV": 2.23}}, {"line": "O 1s", "atom": "O9", "which_is": "surface O bonded to H and Si, and to Hf of the species", "atoms_like_it_with_itself": 1, "bond_lengths_ang": {"H": [0.97], "Si": [1.65], "species Hf": [2.51]}, "height_over_the_clean_face's_outermost_heavy_atom_ang": 0.0, "binding_energy_eV": {"r²SCAN": 538.83, "HSE06": 538.84, "PBEsol": 538.73}, "shifts": [{"from": "the substrate's own line", "eV": {"r²SCAN": 0.86, "HSE06": 0.89, "PBEsol": 0.78}, "initial-state_part_in_r²SCAN_eV": 0.81, "final-state_part_in_r²SCAN_eV": 0.05}], "in_r²SCAN": {"bader_charge_without_and_with_the_hole_e": [-1.51, -0.94], "correction_for_the_hole's_images_already_included_eV": 2.12}}, {"line": "O 1s", "atom": "O10", "which_is": "surface O bonded to Si, and to Hf of the species", "atoms_like_it_with_itself": 1, "bond_lengths_ang": {"Si": [1.59], "species Hf": [1.99]}, "height_over_the_clean_face's_outermost_heavy_atom_ang": -0.3, "binding_energy_eV": {"r²SCAN": 536.17, "HSE06": 536.14, "PBEsol": 536.2}, "shifts": [{"from": "the substrate's own line", "eV": {"r²SCAN": -1.8, "HSE06": -1.81, "PBEsol": -1.74}, "initial-state_part_in_r²SCAN_eV": -1.11, "final-state_part_in_r²SCAN_eV": -0.69}], "in_r²SCAN": {"bader_charge_without_and_with_the_hole_e": [-1.49, -0.84], "correction_for_the_hole's_images_already_included_eV": 2.12}}], "agreement_of_the_functionals": {"shifts_whose_sign_they_agree_on": 10, "shifts_whose_sign_they_disagree_on": 0, "their_mean_span": "0.04 eV, or 7% of the shifts' mean size"}, "clean_face's_top_atoms'_binding_energies_in_r²SCAN_eV": ["O bonded to H and Si, 0.3 Å deep: 538.52", "O bonded to 2 Si, 1.3 Å deep: 538.13", "O bonded to 2 Si, 1.9 Å deep: 538.04", "O bonded to 2 Si, 2.9 Å deep: 537.98"], "structure": {"about": "In Å, with z along the outward normal. The atoms with lines are numbered, and the rest of the species and the slab's nearest atoms follow.", "cell_ang": [[12.857, 0.0, 0.0], [-2.052, 12.692, 0.0], [0.0, 0.0, 23.0]], "atoms": ["Hf1 0.00 0.00 0.00", "N2 0.36 2.09 -0.26", "C3 -2.88 0.64 0.66", "N4 -1.64 0.08 1.19", "N5 0.97 1.87 1.04", "C6 -1.77 -0.42 2.54", "C7 0.26 2.61 2.09", "C8 -3.95 -0.40 0.33", "O9 2.10 -0.06 -1.37", "O10 -0.99 -0.45 -1.67", "H -4.26 -0.95 1.22", "H -3.56 -1.12 -0.40", "H -4.83 0.08 -0.09", "H -2.65 1.19 -0.26", "H -3.29 1.38 1.37", "H -0.80 -0.77 2.89", "H -2.47 -1.26 2.62", "H -2.12 0.36 3.23", "C -0.61 -3.17 0.29", "C 0.62 -2.84 1.12", "N 1.11 -1.49 0.91", "C 2.41 -1.34 1.52", "H -0.94 -4.20 0.47", "H -0.39 -3.08 -0.77", "H -1.45 -2.51 0.53", "H 1.41 -3.56 0.85", "H 0.40 -3.01 2.19", "H 3.14 -2.06 1.11", "H 2.38 -1.51 2.61", "H 2.81 -0.34 1.36", "C 2.39 2.23 1.03", "H 2.83 2.02 2.01", "H 2.50 3.31 0.83", "H 2.92 1.67 0.27", "H 0.40 3.69 1.95", "H -0.80 2.36 2.03", "H 0.65 2.31 3.06", "H 1.04 2.53 -0.87", "H 2.36 -0.98 -1.26", "Si -1.35 -0.99 -3.12", "H -0.98 2.87 -0.73", "Si 2.43 0.66 -2.83", "H -3.87 2.88 -1.37", "O 1.13 1.54 -3.17", "O -1.73 3.29 -1.29", "O -0.54 -2.36 -3.39", "O -0.89 0.12 -4.23", "O 2.65 -0.48 -3.94", "O 3.70 1.64 -2.69", "O -2.91 -1.38 -3.37", "O 2.57 -3.43 -1.70", "O -1.72 -4.70 -2.71", "H 3.48 -3.47 -1.36", "O -5.45 -1.52 -2.69", "Si -0.66 -3.94 -3.67", "O -4.80 2.87 -1.66", "O -0.04 4.88 -2.67", "O 0.81 -4.54 -3.38", "Si -1.34 3.90 -2.72", "O -4.25 0.81 -3.28", "Si -4.36 -0.76 -3.63", "Si -0.10 1.53 -4.24"]}, "run_times": ["the ground state of a slab in VASP, in PBEsol and then r²SCAN and then HSE06, with its answer to a field (147 atoms): 1,242 s on 16 vCPUs (AMD EPYC).", "a core hole of a slab in VASP, in PBEsol and then r²SCAN and then HSE06, 10 runs (147 atoms): 879 to 1,586 s each on 16 vCPUs (AMD EPYC, Intel Xeon)."]}